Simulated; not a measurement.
{"formula": "KAg2TaSe4", "space_group": "Ama2", "property": "dielectric response", "method": {"name": "r²SCAN perturbation theory for the field, and r²SCAN+rVV10 finite displacements for the vibrations, at 0 K", "program": "dft"}, "notes": ["The indices and the reflectance, at normal incidence, hold well below the gap and above the vibrations, and the polarisability is by Clausius and Mossotti's relation. A single permittivity is a mean over directions, and the single index and the reflectance follow from the mean electronic permittivity. The principal indices are listed lowest first, and the birefringence is their spread.", "Tensors have x along a and y in the plane of a and b, and a Born tensor is that of the atom at its site's listed position, with a row for each direction of the field. An element's sites are numbered in the structure's order.", "The listed frequencies are harmonic, at Γ and transverse, with each degenerate set given once. Stability away from Γ wasn't calculated.", "The values leave out spin–orbit coupling.", "The remaining notes are on the crystal's structure and ground state.", "r²SCAN+rVV10 puts Cu's and Ag's filled d levels too high, so such a compound's gap is typically 0.6 to 1.1 eV too narrow, and can close."], "caution": "Some of these results are doubtful; see the notes after them.", "structure": {"cell": {"a": 7.849, "b": 19.693, "c": 6.033}, "sites": [["K", "4b", 0.25, 0.1855, 0], ["Ag", "4a", 0, 0, 0.2824], ["Ag", "4b", 0.25, 0.3803, 0.2242], ["Ta", "4b", 0.25, 0.3839, 0.7231], ["Se", "4b", 0.25, 0.2808, 0.51], ["Se", "4b", 0.25, 0.4861, 0.4876], ["Se", "8c", -0.008, 0.3785, 0.949]], "relaxed_in": "r²SCAN+rVV10", "starting_structure": "a calculated one from the Materials Project"}, "values": {"static_permittivity": null, "electronic_permittivity": 5.0, "ionic_permittivity": null, "refractive_index": 2.24, "principal_refractive_indices": [2.174, 2.233, 2.296], "birefringence": 0.122, "reflectance_below_the_gap": 0.146, "electronic_polarisability_Å3_per_formula_unit": 31.8, "static_permittivity_tensor": null, "electronic_permittivity_tensor": [[4.73, 0, 0], [0, 4.99, 0], [0, 0, 5.27]], "born_charges_e": [{"site": "K", "mean": 1.47, "tensor": [[1.48, 0, 0], [0, 1.58, -0.07], [0, -0.06, 1.34]]}, {"site": "Ag1", "mean": 0.51, "tensor": [[0.45, 0.01, 0], [-0.02, 0.44, 0], [0, 0, 0.62]]}, {"site": "Ag2", "mean": 0.44, "tensor": [[0.46, 0, 0], [0, 0.47, -0.02], [0, -0.01, 0.39]]}, {"site": "Ta", "mean": 1.91, "tensor": [[1.54, 0, 0], [0, 1.62, 0.4], [0, 0.73, 2.57]]}, {"site": "Se1", "mean": -1.27, "tensor": [[-0.33, 0, 0], [0, -2.0, -0.61], [0, -1.25, -1.49]]}, {"site": "Se2", "mean": -0.94, "tensor": [[-0.42, 0, 0], [0, -1.4, 0.61], [0, 0.51, -0.99]]}, {"site": "Se3", "mean": -1.06, "tensor": [[-1.59, -0.04, 0.45], [0.13, -0.36, 0.02], [0.84, 0.21, -1.22]]}], "infrared_active_frequencies_cm-1": [16, 24, 26, 34, 36, 37, 42, 48, 60, 78, 80, 80, 90, 94, 99, 103, 113, 117, 133, 135, 141, 147, 149, 153, 170, 173, 174, 176, 182, 242, 243, 262, 264, 266, 278, 279], "permittivity_that_each_adds": null, "other_optical_frequencies_cm-1": [12, 27, 36, 49, 92, 130, 148, 162, 263], "highest_polar_longitudinal_frequency_cm-1": 284}, "ground_state": {"method": "r²SCAN+rVV10", "program": "dft", "energy_above_hull_meV_per_atom": 18, "magnetic_order": "none"}, "notes_on_the_results": {"notes": ["The static permittivity is too unsure to count as a result. A polar vibration, at 16 cm⁻¹, is too near zero to tell whether the crystal would distort, since for such a vibration a real frequency under 20 cm⁻¹ can't be told from an imaginary one. As calculated, the static permittivity would be 36.8 along a, 12.9 along b and 8.64 along c, with a mean of 19.4. The polar vibrations' mean frequency, weighted by what each adds and taken over inverse squares, is only roughly 19 cm⁻¹.", "The lowest optical vibration's kinetic energy is 57% Se, 21% Ag and 21% K, and the highest one's 62% Se and 36% Ta.", "In this method a strain lowers the structure's energy, so it is mechanically unstable, and these values are for it undistorted."], "on_the_method": {"known_error": "In our tests against measurements, in r²SCAN, electronic permittivities under 5, in transition metals' compounds, were typically 10% off (4 crystals)."}}, "run_times": {"this_property": ["r²SCAN+rVV10 finite-difference Γ-point phonons with their ground state (16 atoms, 36 k-points): 3.9 min on 16 vCPUs (Intel Xeon).", "r²SCAN DFPT permittivity and Born charges with their ground state (16 atoms, 36 k-points, further k-points of its own for the field's response): 42 s on 16 vCPUs (Intel Xeon).", "Together these used 73 vCPU-minutes."]}}